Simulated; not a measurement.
{"formula": "Na2Te2O5", "space_group": "C2/c", "property": "point defect", "of": {"defect": "interstitial O"}, "method": {"name": "DD-RSH-CAM supercell at one k-point, with the atoms held where r²SCAN left them after a search in PBEsol, and corrected for its size", "program": "VASP 6.6.1, with our DFT code for the band gap and the permittivities, and pydefect 0.10.1 for the correction"}, "notes": ["Charges from 0 to −2 were calculated, in a supercell of 72 atoms whose images lie 9.8 Å apart. There, at one mean-value k-point, away from Γ, VASP relaxed nine defect structures with PBEsol, and then, with r²SCAN, the best at each charge that the defect held. A relaxation stops, often at its first step in the second functional, once it is predicted to gain under 4 meV more in the first or 8 meV in the second, and that gain is counted. One that runs out of steps may have up to 50 meV left. The size correction (after Kumagai and Oba) uses a static permittivity of 6 to 40 by axis.", "VASP then ran DD-RSH-CAM on four of the defect's structures and on the perfect cell, with the atoms held. Those are the states that were stable in r²SCAN or might become so, and the hybrid hasn't tested any other charge. The valence-band top is the perfect cell's highest level, moved by r²SCAN's step from its k-point to the true top, and the gap of 5.4 eV is DD-RSH-CAM's by our DFT code. These values leave out spin–orbit coupling, which narrows the ground state's gap by 0.04 eV. DD-RSH-CAM's share of exact exchange falls from 100% at short range to 28% at long range, which is the inverse of the crystal's electronic permittivity, and is half way between at 0.4 Å.", "Only its likeliest places were calculated, so a lower one may have been missed. Only the nearest neighbours are listed, so longer bonds may be left out.", "In our tests on nine oxides of Zn, Cd or main-group metals, DD-RSH-CAM's gap was always wider than the measured one, by 0.7 eV on average. So this gap may be too wide, and levels may lie nearer one edge or both than is given.", "The remaining notes are on the crystal's structure and ground state.", "The gap in r²SCAN is typically 20 to 30% too narrow, by our tests."], "caution": "Some of these results are doubtful; see the notes after them.", "values": {"host_band_gap_eV": 5.4, "stable_charges": [0, -2], "further_charges_may_be_stable": true, "transition_levels": [{"charges": "0/-2", "above_valence_band_eV": 3.63, "below_conduction_band_eV": 1.77}]}, "structure": {"cell": {"a": 23.513, "b": 4.894, "c": 9.741, "beta": 102.63}, "sites": [["Na", "8f", 0.0511, 0.0174, 0.4111], ["Na", "8f", 0.1709, 0.0068, 0.706], ["Te", "8f", 0.06, 0.4954, 0.1779], ["Te", "8f", 0.1896, 0.4114, 0.4537], ["O", "8f", 0.046, 0.47, 0.861], ["O", "8f", 0.0523, 0.1194, 0.1549], ["O", "8f", 0.1459, 0.4958, 0.248], ["O", "8f", 0.1475, 0.0989, 0.4621], ["O", "8f", 0.2469, 0.252, 0.3654]], "relaxed_in": "r²SCAN", "starting_structure": "a measured one from the Crystallography Open Database"}, "ground_state": {"method": "r²SCAN", "program": "our DFT code", "energy_above_hull_meV_per_atom": 0, "magnetic_order": "none"}, "notes_on_the_results": {"notes": ["As the Fermi level rises through the gap, the defect's charge goes from 0 to −2. (0/−2) lies 3.63 eV above the valence-band top and 1.77 eV below the conduction-band bottom. It takes more than one electron at once, but there the charge −1 lies 0.01 eV higher, so near that a negative U isn't shown. No positive state was found to be stable in the gap.", "Counting from the valence-band top, the study from r²SCAN's energies, in HSE06's gap of 4.1 eV, has (0/−1) unsettled at 2.18 eV; (−1/−2) at 2.73 eV. That puts (−1/−2) 1.36 eV below HSE06's conduction-band bottom. That study's energy at a charge of −1 isn't plain r²SCAN's, whose self-interaction tends to spread a carrier. The trapped hole's energy is taken from its orbital, as calculated in the same structure without that carrier.", "At a charge of −2, it has 2 Te at 2.09 to 2.20 Å and 2 Na at 2.36 to 2.43 Å. At a charge of 0, it has 1 Te at 1.80 Å and 1 Na at 2.32 Å.", "At a charge of 0, DD-RSH-CAM leaves a force of 1.6 eV/Å, net of any in the perfect cell, on an atom, so that state might gain up to some tenths of an eV by relaxing. With self-interaction taken out, the study in r²SCAN traps a hole 2.73 eV from the valence-band top, at a charge of −1. Methods can differ by half an eV or more on such a carrier, even on one structure.", "No run was made at a positive charge, since the search stops where PBEsol shows no level of the defect's own for more holes, so such a state isn't ruled out."], "on_the_method": {"known_error": "This sort of defect wasn't checked systematically, but donors' levels deeper than 0.1 eV were 0.4 eV from measured ones on average, and anion vacancies' 0.2 eV."}}, "run_times": {"this_property": ["Our DFT code, r²SCAN DFPT permittivity and Born charges with their ground state (36 atoms, 25 k-points, further k-points of its own for the field's response): 6 s on one H100 GPU.", "Our DFT code, RPA@r²SCAN dielectric matrix at one q-point with its ground state (36 atoms, 3 k-points, 2,281 empty bands, 100 eV screening cutoff): 2.5 min on 16 vCPUs (AMD EPYC).", "Our DFT code, DD-RSH-CAM single point (36 atoms, 10 k-points): 2.6 min on 16 vCPUs (AMD EPYC).", "Our DFT code, DD-RSH-CAM's screened stand-in single point with band energies (36 atoms, 10 k-points, bands at 4 k-points): 4.5 min on 16 vCPUs (Intel Xeon).", "Our DFT code, r²SCAN single point (36 atoms, 25 k-points): 34 s on 4 vCPUs (Intel Xeon Platinum 8259CL).", "Our DFT code, HSE06 single point with band energies (36 atoms, 10 k-points, bands at 4 k-points): 4.7 min on 16 vCPUs (Intel Xeon).", "Our DFT code, r²SCAN single point with band energies (36 atoms, 36 k-points, bands at 4 k-points): 36 s on 4 vCPUs (Intel Xeon 6975P-C).", "Our DFT code, r²SCAN DFPT Γ-point phonons, permittivity and Born charges with their ground state (36 atoms, 25 k-points, further k-points of its own for the field's response): 8 s on one H100 GPU.", "pydefect, finite-size charge corrections, 17 runs: 2 to 9 s each on 4 vCPUs (AMD EPYC), summing to 55 s.", "Its runs, timed or not, include those on the perfect crystal, and the semilocal search for the defect's structures."]}}